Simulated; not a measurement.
{"formula": "Zr2RuAl3", "space_group": "P6_3/mmc", "property": "surface energy and work function", "of": {"face": "(1 0 -1 0)", "termination": "Zr2Al, with 2 Al at 0.76 Å beneath it as cut"}, "method": {"name": "r²SCAN on a slab", "program": "dft", "known_error": "In our r²SCAN tests on four faces of Fe and Ni, work functions were 0.25 to 1.0 eV too low, and Fe's mean surface energy matched measurement; other magnets' are untested."}, "notes": ["The slab was started in the crystal's magnetic order, and no other was tried at the face.", "The surface stress is rough: in our test on one face of a metal, it went from 0.8 to 1.9 N/m with the mesh and the thickness.", "The cut breaks 26.8 Zr–Al (3.02 to 3.11 Å), 8.9 Al–Al (2.66 Å), 8.9 Zr–Ru (3.09 Å) and 8.9 Zr–Zr (3.20 Å) bonds per nm², for the two new faces together.", "The slab is bare and stoichiometric. A learned potential (PET-OMat) chose its cut and starting positions, from which r²SCAN relaxed it. A reconstruction may have been missed, and no other thickness was tried."], "caution": "The crystal's structure or ground state is in some doubt; see the notes after the results.", "values": {"surface_energy_J_per_m2": 1.72, "work_function_eV": 3.66, "tensile_surface_stress_averaged_over_directions_N_per_m": 2.7, "outer_atoms_move_out_from_slab_middle_A": {"Al": 0.06, "Zr": -0.15}}, "structure": {"cell": {"a": 5.289, "c": 8.471}, "sites": [["Zr", "4f", "1/3", "2/3", 0.0565], ["Ru", "2a", 0, 0, 0], ["Al", "6h", 0.8341, 0.6682, 0.25]], "relaxed_in": "r²SCAN", "starting_structure": "a calculated one, made by putting other elements into a structure from the Materials Project or the Crystallography Open Database and relaxing it with the learned potential PET-OMat", "slab": {"atoms": 36, "thickness_A": 13.7, "surface_cell": {"a": 5.29, "b": 8.47, "gamma": 90.0}}}, "ground_state": {"method": "r²SCAN", "program": "dft", "energy_above_hull_meV_per_atom": 3, "magnetic_order": "ferromagnetic"}, "notes_on_the_results": {"notes": ["The remaining notes are on the crystal's structure and ground state.", "DFT often gives a metal weak moments that the real one lacks, so this one's may not be real."]}, "run_times": {"this_property": ["The learned potential PET-OMat, first guess at the structure, which DFT may not use (12 atoms): 12 s on 4 vCPUs (AMD EPYC).", "The learned potential PET-OMat, screening and relaxations of candidate slabs, 3 runs (at most 96 atoms): from 41 s (1 face) to 3.0 min (12 faces) on 16 vCPUs (AMD EPYC), summing to 5.0 min.", "r²SCAN relaxation in a fixed cell (36 atoms, 35 k-points, spin-polarised, cell with vacuum, 5 steps): 6 s on one H100 GPU.", "r²SCAN relaxation in a fixed cell, 5 runs (spin-polarised, cell with vacuum): from 75 s (24 atoms, 49 k-points, 8 steps) to 6.0 min (72 atoms, 16 k-points, 5 steps) on 16 vCPUs (AMD EPYC), summing to 16 min.", "r²SCAN single point, 2 runs (spin-polarised): 3.0 min (36 atoms, 77 k-points, cell with vacuum) and 5.6 min (12 atoms, 1,155 k-points) on 4 vCPUs.", "r²SCAN single point, 7 runs (spin-polarised): from 15 s (12 atoms, 968 k-points) to 5.4 min (72 atoms, 36 k-points, cell with vacuum) on 16 vCPUs, summing to 18 min.", "Together these used 11 vCPU-hours and 6 s of an H100.", "These runs were for 5 cuts of its faces together."]}}